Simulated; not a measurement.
{"series": "A free film of a compound in the phase polar orthorhombic (Pca2₁) with (010) faces, 6 layers of cations thick, in a 2×1 cell, at its crystal's own lattice, bare, doped with 1 × (1 Si for the host's cation) in the cell", "what_changes": "the compound", "about": "These values are gathered from the members' own records, and the series may have further members that aren't given here. A pair of members is compared in the methods that have both. The methods disagree on it if two put it in opposite orders, each by more than any stated margin, and it's otherwise too close to tell if one is within that margin. Signs are counted likewise. A percentage is null where the mean size is within the margin. Agreement between methods doesn't show that they're right.", "quantities": [{"quantity": "the segregation energy from the middle to the top layer, in eV for each atom of the first-named dopant", "methods_and_checks": ["Single points, in VASP unless another code is named, on r²SCAN+rVV10 structures that the learned potential PET-MAD searched, at 0 K with static nuclei. One-shot HSE06 is HSE06's energy and levels on r²SCAN+rVV10's orbitals, without self-consistency. Each member is in the lowest form that was found to keep its phase and its dopants' depth, and their sites in those needn't be alike. r²SCAN+rVV10's segregation energies, against 4 estimated from annealed surfaces (Y in ZrO2 and Al2O3, Ca in MgO and Mg in Al2O3): 143% off on average (our mark is 50%), and 3 are too large in size; 4 of 4 have the right sign. This missed our marks. Their trends across dopants, and the solution energies, are unchecked. A search with twice the effort, from another seed, found a lower form, by over 0.05 eV a cell, in 3 of 35 of the dopants' depths that keep their phase. The largest gain was 1.05 eV a cell, or 70% of their mean solution energy."], "members": [{"member": "HfO2", "note": "Its record lists doubts.", "r²SCAN+rVV10": -1.371, "r²SCAN": -1.389, "PBEsol": -1.249, "LDA": -1.284, "one-shot HSE06": -1.497}, {"member": "ZrO2", "note": "Its record lists doubts.", "r²SCAN+rVV10": -0.907, "r²SCAN": -0.972, "PBEsol": -0.819, "LDA": -0.815, "one-shot HSE06": -1.208}, {"member": "Hf0.5Zr0.5O2", "note": "Its record lists doubts.", "r²SCAN+rVV10": -1.041, "r²SCAN": -1.089, "PBEsol": -0.914, "LDA": -0.94, "one-shot HSE06": -1.292}], "agreement": {"margin": 0.03, "all methods": {"on_each_member's_sign": {"agree": 3, "disagree": 0}, "on_each_pair's_order": {"agree": 3, "disagree": 0}}, "r²SCAN against r²SCAN+rVV10": {"on_each_member's_sign": {"agree": 3, "disagree": 0}, "on_each_pair's_order": {"agree": 3, "disagree": 0}, "mean_difference": -0.0437, "mean_absolute_difference_as_percent_of_the_mean_size": 3.9, "mean_absolute_difference_in_changes_between_members_as_percent_of_their_mean_size": 10.1}, "PBEsol against r²SCAN+rVV10": {"on_each_member's_sign": {"agree": 3, "disagree": 0}, "on_each_pair's_order": {"agree": 3, "disagree": 0}, "mean_difference": 0.112, "mean_absolute_difference_as_percent_of_the_mean_size": 10.2, "mean_absolute_difference_in_changes_between_members_as_percent_of_their_mean_size": 8.4}, "LDA against r²SCAN+rVV10": {"on_each_member's_sign": {"agree": 3, "disagree": 0}, "on_each_pair's_order": {"agree": 3, "disagree": 0}, "mean_difference": 0.0933, "mean_absolute_difference_as_percent_of_the_mean_size": 8.4, "mean_absolute_difference_in_changes_between_members_as_percent_of_their_mean_size": 3.0}, "one-shot HSE06 against r²SCAN+rVV10": {"on_each_member's_sign": {"agree": 3, "disagree": 0}, "on_each_pair's_order": {"agree": 3, "disagree": 0}, "mean_difference": -0.226, "mean_absolute_difference_as_percent_of_the_mean_size": 20.4, "mean_absolute_difference_in_changes_between_members_as_percent_of_their_mean_size": 37.7}}}, {"quantity": "the segregation energy from the middle to the second layer, in eV for each atom of the first-named dopant", "methods_and_checks": ["Single points, in VASP unless another code is named, on r²SCAN+rVV10 structures that the learned potential PET-MAD searched, at 0 K with static nuclei. One-shot HSE06 is HSE06's energy and levels on r²SCAN+rVV10's orbitals, without self-consistency. Each member is in the lowest form that was found to keep its phase and its dopants' depth, and their sites in those needn't be alike. r²SCAN+rVV10's segregation energies, against 4 estimated from annealed surfaces (Y in ZrO2 and Al2O3, Ca in MgO and Mg in Al2O3): 143% off on average (our mark is 50%), and 3 are too large in size; 4 of 4 have the right sign. This missed our marks. Their trends across dopants, and the solution energies, are unchecked. A search with twice the effort, from another seed, found a lower form, by over 0.05 eV a cell, in 3 of 35 of the dopants' depths that keep their phase. The largest gain was 1.05 eV a cell, or 70% of their mean solution energy."], "members": [{"member": "HfO2", "note": "Its record lists doubts.", "r²SCAN+rVV10": -1.246, "r²SCAN": -1.236, "PBEsol": -1.205, "LDA": -1.278, "one-shot HSE06": -1.255}, {"member": "ZrO2", "note": "Its record lists doubts.", "r²SCAN+rVV10": -0.894, "r²SCAN": -0.913, "PBEsol": -0.87, "LDA": -0.927, "one-shot HSE06": -1.029}, {"member": "Hf0.5Zr0.5O2", "note": "Its record lists doubts.", "r²SCAN+rVV10": -0.904, "r²SCAN": -0.913, "PBEsol": -0.848, "LDA": -0.933, "one-shot HSE06": -1.002}], "agreement": {"margin": 0.03, "all methods": {"on_each_member's_sign": {"agree": 3, "disagree": 0}, "on_each_pair's_order": {"agree": 2, "disagree": 0, "too_close_to_tell": 1}}, "r²SCAN against r²SCAN+rVV10": {"on_each_member's_sign": {"agree": 3, "disagree": 0}, "on_each_pair's_order": {"agree": 2, "disagree": 0, "too_close_to_tell": 1}, "mean_difference": -0.006, "mean_absolute_difference_as_percent_of_the_mean_size": 1.2, "mean_absolute_difference_in_changes_between_members_as_percent_of_their_mean_size": 8.2}, "PBEsol against r²SCAN+rVV10": {"on_each_member's_sign": {"agree": 3, "disagree": 0}, "on_each_pair's_order": {"agree": 2, "disagree": 0, "too_close_to_tell": 1}, "mean_difference": 0.0403, "mean_absolute_difference_as_percent_of_the_mean_size": 4.0, "mean_absolute_difference_in_changes_between_members_as_percent_of_their_mean_size": 9.1}, "LDA against r²SCAN+rVV10": {"on_each_member's_sign": {"agree": 3, "disagree": 0}, "on_each_pair's_order": {"agree": 2, "disagree": 0, "too_close_to_tell": 1}, "mean_difference": -0.0313, "mean_absolute_difference_as_percent_of_the_mean_size": 3.1, "mean_absolute_difference_in_changes_between_members_as_percent_of_their_mean_size": 1.1}, "one-shot HSE06 against r²SCAN+rVV10": {"on_each_member's_sign": {"agree": 3, "disagree": 0}, "on_each_pair's_order": {"agree": 2, "disagree": 0, "too_close_to_tell": 1}, "mean_difference": -0.0807, "mean_absolute_difference_as_percent_of_the_mean_size": 8.0, "mean_absolute_difference_in_changes_between_members_as_percent_of_their_mean_size": 35.8}}}, {"quantity": "the segregation energy from the second to the top layer, in eV for each atom of the first-named dopant", "methods_and_checks": ["Single points, in VASP unless another code is named, on r²SCAN+rVV10 structures that the learned potential PET-MAD searched, at 0 K with static nuclei. One-shot HSE06 is HSE06's energy and levels on r²SCAN+rVV10's orbitals, without self-consistency. Each member is in the lowest form that was found to keep its phase and its dopants' depth, and their sites in those needn't be alike. r²SCAN+rVV10's segregation energies, against 4 estimated from annealed surfaces (Y in ZrO2 and Al2O3, Ca in MgO and Mg in Al2O3): 143% off on average (our mark is 50%), and 3 are too large in size; 4 of 4 have the right sign. This missed our marks. Their trends across dopants, and the solution energies, are unchecked. A search with twice the effort, from another seed, found a lower form, by over 0.05 eV a cell, in 3 of 35 of the dopants' depths that keep their phase. The largest gain was 1.05 eV a cell, or 70% of their mean solution energy."], "members": [{"member": "HfO2", "note": "Its record lists doubts.", "r²SCAN+rVV10": -0.126, "r²SCAN": -0.152, "PBEsol": -0.045, "LDA": -0.007, "one-shot HSE06": -0.242}, {"member": "ZrO2", "note": "Its record lists doubts.", "r²SCAN+rVV10": -0.013, "r²SCAN": -0.059, "PBEsol": 0.051, "LDA": 0.112, "one-shot HSE06": -0.179}, {"member": "Hf0.5Zr0.5O2", "note": "Its record lists doubts.", "r²SCAN+rVV10": -0.137, "r²SCAN": -0.176, "PBEsol": -0.066, "LDA": -0.007, "one-shot HSE06": -0.291}], "agreement": {"margin": 0.03, "all methods": {"on_each_member's_sign": {"agree": 0, "disagree": 1, "too_close_to_tell": 2}, "on_each_pair's_order": {"agree": 2, "disagree": 0, "too_close_to_tell": 1}}, "r²SCAN against r²SCAN+rVV10": {"on_each_member's_sign": {"agree": 2, "disagree": 0, "too_close_to_tell": 1}, "on_each_pair's_order": {"agree": 2, "disagree": 0, "too_close_to_tell": 1}, "mean_difference": -0.037, "mean_absolute_difference_as_percent_of_the_mean_size": 40.2, "mean_absolute_difference_in_changes_between_members_as_percent_of_their_mean_size": 16.1}, "PBEsol against r²SCAN+rVV10": {"on_each_member's_sign": {"agree": 2, "disagree": 0, "too_close_to_tell": 1}, "on_each_pair's_order": {"agree": 2, "disagree": 0, "too_close_to_tell": 1}, "mean_difference": 0.072, "mean_absolute_difference_as_percent_of_the_mean_size": 78.3, "mean_absolute_difference_in_changes_between_members_as_percent_of_their_mean_size": 13.7}, "LDA against r²SCAN+rVV10": {"on_each_member's_sign": {"agree": 0, "disagree": 0, "too_close_to_tell": 3}, "on_each_pair's_order": {"agree": 2, "disagree": 0, "too_close_to_tell": 1}, "mean_difference": 0.125, "mean_absolute_difference_as_percent_of_the_mean_size": 135.5, "mean_absolute_difference_in_changes_between_members_as_percent_of_their_mean_size": 8.9}, "one-shot HSE06 against r²SCAN+rVV10": {"on_each_member's_sign": {"agree": 2, "disagree": 0, "too_close_to_tell": 1}, "on_each_pair's_order": {"agree": 2, "disagree": 0, "too_close_to_tell": 1}, "mean_difference": -0.145, "mean_absolute_difference_as_percent_of_the_mean_size": 158.0, "mean_absolute_difference_in_changes_between_members_as_percent_of_their_mean_size": 40.3}}}, {"quantity": "the solution energy in the middle, against the dopants' and the host's own compounds, in eV for each atom of the first-named dopant", "methods_and_checks": ["Single points, in VASP unless another code is named, on r²SCAN+rVV10 structures that the learned potential PET-MAD searched, at 0 K with static nuclei. One-shot HSE06 is HSE06's energy and levels on r²SCAN+rVV10's orbitals, without self-consistency. Each member is in the lowest form that was found to keep its phase and its dopants' depth, and their sites in those needn't be alike. r²SCAN+rVV10's segregation energies, against 4 estimated from annealed surfaces (Y in ZrO2 and Al2O3, Ca in MgO and Mg in Al2O3): 143% off on average (our mark is 50%), and 3 are too large in size; 4 of 4 have the right sign. This missed our marks. Their trends across dopants, and the solution energies, are unchecked. A search with twice the effort, from another seed, found a lower form, by over 0.05 eV a cell, in 3 of 35 of the dopants' depths that keep their phase. The largest gain was 1.05 eV a cell, or 70% of their mean solution energy."], "members": [{"member": "HfO2", "note": "Its record lists doubts.", "r²SCAN+rVV10": 1.007, "r²SCAN": 1.077, "PBEsol": 0.928, "LDA": 0.899, "one-shot HSE06": 1.208}, {"member": "ZrO2", "note": "Its record lists doubts.", "r²SCAN+rVV10": 0.689, "r²SCAN": 0.8, "PBEsol": 0.646, "LDA": 0.59, "one-shot HSE06": 1.042}, {"member": "Hf0.5Zr0.5O2", "note": "Its record lists doubts.", "r²SCAN+rVV10": 0.78, "r²SCAN": 0.884, "PBEsol": 0.693, "LDA": 0.653, "one-shot HSE06": 1.084}], "agreement": {"margin": 0.03, "all methods": {"on_each_member's_sign": {"agree": 3, "disagree": 0}, "on_each_pair's_order": {"agree": 3, "disagree": 0}}, "r²SCAN against r²SCAN+rVV10": {"on_each_member's_sign": {"agree": 3, "disagree": 0}, "on_each_pair's_order": {"agree": 3, "disagree": 0}, "mean_difference": 0.095, "mean_absolute_difference_as_percent_of_the_mean_size": 11.5, "mean_absolute_difference_in_changes_between_members_as_percent_of_their_mean_size": 12.9}, "PBEsol against r²SCAN+rVV10": {"on_each_member's_sign": {"agree": 3, "disagree": 0}, "on_each_pair's_order": {"agree": 3, "disagree": 0}, "mean_difference": -0.0697, "mean_absolute_difference_as_percent_of_the_mean_size": 8.4, "mean_absolute_difference_in_changes_between_members_as_percent_of_their_mean_size": 13.8}, "LDA against r²SCAN+rVV10": {"on_each_member's_sign": {"agree": 3, "disagree": 0}, "on_each_pair's_order": {"agree": 3, "disagree": 0}, "mean_difference": -0.111, "mean_absolute_difference_as_percent_of_the_mean_size": 13.5, "mean_absolute_difference_in_changes_between_members_as_percent_of_their_mean_size": 8.8}, "one-shot HSE06 against r²SCAN+rVV10": {"on_each_member's_sign": {"agree": 3, "disagree": 0}, "on_each_pair's_order": {"agree": 3, "disagree": 0}, "mean_difference": 0.286, "mean_absolute_difference_as_percent_of_the_mean_size": 34.7, "mean_absolute_difference_in_changes_between_members_as_percent_of_their_mean_size": 47.8}}}, {"quantity": "the solution energy in the top layer, against the dopants' and the host's own compounds, in eV for each atom of the first-named dopant", "methods_and_checks": ["Single points, in VASP unless another code is named, on r²SCAN+rVV10 structures that the learned potential PET-MAD searched, at 0 K with static nuclei. One-shot HSE06 is HSE06's energy and levels on r²SCAN+rVV10's orbitals, without self-consistency. Each member is in the lowest form that was found to keep its phase and its dopants' depth, and their sites in those needn't be alike. r²SCAN+rVV10's segregation energies, against 4 estimated from annealed surfaces (Y in ZrO2 and Al2O3, Ca in MgO and Mg in Al2O3): 143% off on average (our mark is 50%), and 3 are too large in size; 4 of 4 have the right sign. This missed our marks. Their trends across dopants, and the solution energies, are unchecked. A search with twice the effort, from another seed, found a lower form, by over 0.05 eV a cell, in 3 of 35 of the dopants' depths that keep their phase. The largest gain was 1.05 eV a cell, or 70% of their mean solution energy."], "members": [{"member": "HfO2", "note": "Its record lists doubts.", "r²SCAN+rVV10": -0.365, "r²SCAN": -0.311, "PBEsol": -0.322, "LDA": -0.385, "one-shot HSE06": -0.289}, {"member": "ZrO2", "note": "Its record lists doubts.", "r²SCAN+rVV10": -0.218, "r²SCAN": -0.172, "PBEsol": -0.173, "LDA": -0.225, "one-shot HSE06": -0.165}, {"member": "Hf0.5Zr0.5O2", "note": "Its record lists doubts.", "r²SCAN+rVV10": -0.261, "r²SCAN": -0.205, "PBEsol": -0.221, "LDA": -0.287, "one-shot HSE06": -0.208}], "agreement": {"margin": 0.03, "all methods": {"on_each_member's_sign": {"agree": 3, "disagree": 0}, "on_each_pair's_order": {"agree": 3, "disagree": 0}}, "r²SCAN against r²SCAN+rVV10": {"on_each_member's_sign": {"agree": 3, "disagree": 0}, "on_each_pair's_order": {"agree": 3, "disagree": 0}, "mean_difference": 0.052, "mean_absolute_difference_as_percent_of_the_mean_size": 18.5, "mean_absolute_difference_in_changes_between_members_as_percent_of_their_mean_size": 6.8}, "PBEsol against r²SCAN+rVV10": {"on_each_member's_sign": {"agree": 3, "disagree": 0}, "on_each_pair's_order": {"agree": 3, "disagree": 0}, "mean_difference": 0.0427, "mean_absolute_difference_as_percent_of_the_mean_size": 15.2, "mean_absolute_difference_in_changes_between_members_as_percent_of_their_mean_size": 3.4}, "LDA against r²SCAN+rVV10": {"on_each_member's_sign": {"agree": 3, "disagree": 0}, "on_each_pair's_order": {"agree": 3, "disagree": 0}, "mean_difference": -0.0177, "mean_absolute_difference_as_percent_of_the_mean_size": 6.3, "mean_absolute_difference_in_changes_between_members_as_percent_of_their_mean_size": 12.9}, "one-shot HSE06 against r²SCAN+rVV10": {"on_each_member's_sign": {"agree": 3, "disagree": 0}, "on_each_pair's_order": {"agree": 3, "disagree": 0}, "mean_difference": 0.0607, "mean_absolute_difference_as_percent_of_the_mean_size": 21.6, "mean_absolute_difference_in_changes_between_members_as_percent_of_their_mean_size": 15.6}}}, {"quantity": "the change in the top's vacuum level over the bottom's, with the dopants in the top layer, in eV", "methods_and_checks": ["Single points, in VASP unless another code is named, on r²SCAN+rVV10 structures that the learned potential PET-MAD searched, at 0 K with static nuclei. One-shot HSE06 is HSE06's energy and levels on r²SCAN+rVV10's orbitals, without self-consistency. Each member is in the lowest form that was found to keep its phase and its dopants' depth, and their sites in those needn't be alike. It hasn't been checked against measurements. A search with twice the effort, from another seed, found a lower form, by over 0.05 eV a cell, in 3 of 35 of the dopants' depths that keep their phase. The largest gain was 1.05 eV a cell, or 70% of their mean solution energy. A doped film often has several nearly tied forms, and which is lowest can change the vacuum's step by 1 eV, or as much as its whole size."], "members": [{"member": "HfO2", "note": "Its record lists doubts.", "r²SCAN+rVV10": -0.17, "r²SCAN": -0.17, "PBEsol": -0.15, "LDA": -0.15}, {"member": "ZrO2", "note": "Its record lists doubts.", "r²SCAN+rVV10": -0.12, "r²SCAN": -0.12, "PBEsol": -0.1, "LDA": -0.11}, {"member": "Hf0.5Zr0.5O2", "note": "Its record lists doubts.", "r²SCAN+rVV10": -0.17, "r²SCAN": -0.16, "PBEsol": -0.15, "LDA": -0.15}], "agreement": {"margin": 0.05, "all methods": {"on_each_member's_sign": {"agree": 3, "disagree": 0}, "on_each_pair's_order": {"agree": 0, "disagree": 0, "too_close_to_tell": 3}}, "r²SCAN against r²SCAN+rVV10": {"on_each_member's_sign": {"agree": 3, "disagree": 0}, "on_each_pair's_order": {"agree": 0, "disagree": 0, "too_close_to_tell": 3}, "mean_difference": 0.00333, "mean_absolute_difference_as_percent_of_the_mean_size": 2.2, "mean_absolute_difference_in_changes_between_members_as_percent_of_their_mean_size": null}, "PBEsol against r²SCAN+rVV10": {"on_each_member's_sign": {"agree": 3, "disagree": 0}, "on_each_pair's_order": {"agree": 0, "disagree": 0, "too_close_to_tell": 3}, "mean_difference": 0.02, "mean_absolute_difference_as_percent_of_the_mean_size": 13.0, "mean_absolute_difference_in_changes_between_members_as_percent_of_their_mean_size": null}, "LDA against r²SCAN+rVV10": {"on_each_member's_sign": {"agree": 3, "disagree": 0}, "on_each_pair's_order": {"agree": 0, "disagree": 0, "too_close_to_tell": 3}, "mean_difference": 0.0167, "mean_absolute_difference_as_percent_of_the_mean_size": 10.9, "mean_absolute_difference_in_changes_between_members_as_percent_of_their_mean_size": null}}}]}